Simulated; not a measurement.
{"formula": "BaPt2In9", "space_group": "P6/mmm", "property": "relaxed structure and formation energy", "method": {"name": "r²SCAN", "program": "dft", "known_error": "On alloys and other crystals with few anions or none in our tests, it missed measured formation enthalpies by 0.05 eV per atom and volumes by 1.5% on average. Its competing phases and elements may have used any of our builds. Put on one zero, their energies agreed within 0.13 meV per atom in nine of ten, but about one magnetic run in fifty ended in another state."}, "notes": ["A learned potential took the relaxation's first steps, and DFT finished it. No distortion of lower symmetry was looked for, except any that an order of spins or orbitals brings, so the crystal may be unstable against one.", "The values with spin–orbit coupling rest on a further run, with no atom moved. All the others leave it out.", "The hull is built from a list of measured and predicted phases of these elements, in the same method. Most of those were relaxed by a learned potential and then loosely by DFT, which in a few left the potential's cell as it was.", "In our tests the cohesive energies of 22 transition metals missed by 0.4 eV per atom on average, and a compound carries its elements' errors in proportion.", "The states at the Fermi level are averaged over about 0.1 eV.", "A label such as In1 counts that element's sites, in the structure's order.", "The formation energy is relative to bcc Ba, fcc Pt and tetragonal In.", "Our list of phases has no other structure of this formula, so none was compared."], "structure": {"cell": {"a": 9.025, "c": 4.383}, "sites": [["Ba", "1a", 0, 0, 0], ["Pt", "2c", "1/3", "2/3", 0], ["In", "3f", 0.5, 0, 0], ["In", "6m", 0.2057, 0.4114, 0.5]], "relaxed_in": "r²SCAN", "before_relaxation": {"source": "a calculated one from the Alexandria database", "space_group": "P6/mmm", "cell": {"a": 9.186, "c": 4.355}, "sites": [["Ba", "1a", 0, 0, 0], ["Pt", "2c", "1/3", "2/3", 0], ["In", "3f", 0.5, 0, 0], ["In", "6m", 0.2054, 0.4108, 0.5]]}}, "values": {"formation_energy_eV_per_atom": -0.42, "energy_above_hull_meV_per_atom": 99, "cohesive_energy_eV_per_atom": 3.34, "band_gap_eV": 0.0, "states_at_fermi_level_per_eV_per_atom": 0.4, "unenhanced_sommerfeld_coefficient_mJ_per_K2_per_mol_of_atoms": 0.95, "density_g_per_cm3": 8.38, "volume_Å3_per_atom": 25.76, "magnetic_order": "none", "formation_energy_with_spin_orbit_eV_per_atom": -0.413, "band_gap_with_spin_orbit_eV": 0.0, "states_at_fermi_level_with_spin_orbit_per_eV_per_atom": 0.39, "dimensions_of_bonding": 3, "is_polar": false, "nearest_neighbours_Å": {"Pt–In": 2.61, "Ba–In": 3.89}, "neighbours": {"Ba": "12 In at 3.89 Å and 2 Ba at 4.38 Å", "Pt": "9 In (3 at 2.61 and 6 at 2.96 Å) [tricapped trigonal prism]", "In1": "2 Pt at 2.61 Å (180° apart) and 8 In at 3.22 Å", "In2": "2 Pt at 2.96 Å, 8 In (6 at 3.22 and 2 at 3.46 Å) and 2 Ba at 3.89 Å"}, "lowest_mixture_of_other_formulas": [{"formula": "BaIn4", "space_group": "I4/mmm", "share_of_atoms": 0.417, "formation_energy_eV_per_atom": -0.513, "structure_is_from": "the Materials Project"}, {"formula": "PtIn2", "space_group": "Fm-3m", "share_of_atoms": 0.375, "formation_energy_eV_per_atom": -0.608, "structure_is_from": "the Materials Project"}, {"formula": "PtIn4", "space_group": "R-3m", "share_of_atoms": 0.208, "formation_energy_eV_per_atom": -0.373, "structure_is_from": "our own calculations"}], "energy_above_that_mixture_meV_per_atom": 99}, "notes_on_the_results": {"notes": ["No lower state came from starting with parallel or opposed spins."]}, "run_times": {"relaxation_and_ground_state": ["The learned potential PET-MAD, first guess at the structure, which DFT may not use (12 atoms): 22 s on 4 vCPUs (AMD EPYC).", "r²SCAN single point, 6 runs (12 atoms): from 12 s (128 k-points, light settings) to 37 s (396 k-points) on 4 vCPUs (Intel Xeon), summing to 2.6 min.", "r²SCAN single point, 3 runs (24 atoms, spin-polarised, light settings): from 6 s (4×4×4 k-mesh) to 21 s (64 k-points) on 16 vCPUs, summing to 34 s.", "r²SCAN relaxation, 2 runs (12 atoms): 7 s (225 k-points, 5 steps) and 8 s (396 k-points, 4 steps) on 16 vCPUs (AMD EPYC).", "r²SCAN single point with band energies (12 atoms, 225 k-points, bands at 98 k-points): 10 s on 16 vCPUs (AMD EPYC).", "r²SCAN single point with density of states (12 atoms, 112 k-points, 896-point k-mesh for the density of states): 14 s on 16 vCPUs (Intel Xeon).", "r²SCAN+SOC single point with density of states (12 atoms, 112 k-points, 896-point k-mesh for the density of states): 24 s on 16 vCPUs (AMD EPYC).", "Together these used 38 vCPU-minutes."]}}